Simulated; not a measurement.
{"formula": "CaRu2Sn2B", "space_group": "P4/mmm", "property": "Mössbauer parameters", "of": {"nucleus": "99Ru"}, "method": {"name": "r²SCAN", "program": "dft", "known_error": "In our tests its isomer shifts missed 11 measured ones by 0.06 mm/s on average, of a range of 1.9."}, "notes": ["The parameters are for atoms at rest. Velocities are for the γ ray of 89.4 keV. The coupling is eQVzz, for the excited level's tabulated quadrupole moment Q of +231 mb (Stone, IAEA, INDC(NDS)-0833, 2021).", "The isomer shift is against Ru metal, from the density at the nucleus by a straight line that is fitted to the measured shifts of 11 sites. Four of those are complex ions, which we calculated in salts of our own choice. We haven't compared this nucleus's calculated couplings with measured ones.", "Spin–orbit coupling is left out, which can move the gradients at and beside Sn. In our tests it moved some heavy elements' by next to nothing, and Bi's in Bi₂Se₃ by over half."], "structure": {"cell": {"a": 4.239, "c": 6.143}, "sites": [["Ca", "1a", 0, 0, 0], ["Ru", "2e", 0, 0.5, 0.5], ["Sn", "2h", 0.5, 0.5, 0.2318], ["B", "1b", 0, 0, 0.5]], "relaxed_in": "r²SCAN", "starting_structure": "a calculated one from the Alexandria database"}, "values": {"sites": {"Ru": {"isomer_shift_mm_per_s": -0.5, "quadrupole_coupling_mm_per_s": -0.34, "Vzz_1e21_V_per_m2": -4.37, "asymmetry": 0.7, "Vzz_axis": "at right angles to c (towards a neighbouring B)"}}}, "ground_state": {"method": "r²SCAN", "program": "dft", "energy_above_hull_meV_per_atom": 42, "magnetic_order": "none"}, "notes_on_the_results": {"notes": ["By Löwdin's projections, Ru's d orbitals hold 7.46 electrons, and dxy + dx²−y² − (dxz + dyz)/2 − dz² is +0.33, with z along the axis of Vzz. These counts move charge from anions to cations, so they compare only between sites with like neighbours, and to about 0.03 electron. A positive imbalance makes Vzz more positive, but uneven p orbitals, which aren't counted, often outweigh it."]}, "run_times": {"this_property": ["r²SCAN single point with electric field gradients (6 atoms, 3,528 k-points): 13 s on 16 vCPUs (AMD EPYC).", "r²SCAN single point with electric field gradients (6 atoms, 1,694 k-points): 17 s on 4 vCPUs (Intel Xeon).", "r²SCAN single point (6 atoms, 810 k-points): 15 s on 4 vCPUs (AMD EPYC).", "Together these used 5.6 vCPU-minutes."]}}